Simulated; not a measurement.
{"material": "amorphous SiO₂/largely crystalline HfO₂ with an oxide layer of 50% In and 50% Ti", "family": "dipole layers between amorphous silica and largely crystalline hafnia", "design": {"dopant": "In", "codopant": "Ti", "share": 50}, "added_cations_1e14_per_cm2": {"In": 3.63, "Ti": 3.63}, "method": "Learned potentials made this structure. NEP89 quenched the two films, and PET-MAD relaxed them, and then, with every mass set to 25 u, melted the middle of the stack at 5000 K, held it at 3200 K for 4.5 ps, cooled it to 1400 K in 9 ps and then to 100 K, and relaxed it. r²SCAN at 500 eV (PAW, Γ point, dipole correction) then relaxed it for up to 12 steps, towards 0.12 eV/Å. Atoms tagged 0 stayed where the potentials put them, and those tagged 2 moved as one body. The undoped stacks' and crystalline oxides' values were calculated beforehand in the DFT code, with the same PAW files. A threshold shift is the vacuum step of a blank, which is the same stack with a layer of HfO₂, less this stack's.", "check_against_measurements": "This method missed its check: for six elements, differences between mean shifts were 0.32 V off, where 0.25 was allowed and predicting no change gives 0.44. That supports a large change's direction, and not its size. The other quantities are unchecked. No measured shift was compared for In. Measured with Ti alone, in other stacks: about +0.25 V for 1 nm of its oxide (Maeng et al., Applied Physics Letters 96, 082905, 2010).", "limits": "There is no silicon channel, gate metal or fixed charge, and the layer was put at the interface by hand. The potentials have no explicit long-range electrostatics. PET-MAD's energies favour large dipoles more than r²SCAN's do, so it probably exaggerates differences between layers. The slab's free faces can set its gap. The melt's height is fixed by an assumed volume for each oxide, which the added thickness mostly repeats.", "note": "This is one small glass. Its step scatters from glass to glass by 0.6 to 1.2 V, depending on the layer, so only the mean of many is a prediction. A state's shares are as the DFT code divides it among the atoms, and another division would give other shares.", "zero_of_the_shifts": "The blank only adds HfO₂ to HfO₂, which should shift nothing, yet its vacuum step lies 0.26 ± 0.05 V from that of the stack with no layer, for an unknown cause. So the zero of these shifts is unsure by about that much, and those from the blank were mostly more negative than the measured ones. This layer's mean shift is negative from the blank and positive from the stack with no layer, so the calculation doesn't show which way it moves a threshold.", "threshold_shift_of_all_cells_V": {"mean": -0.048, "standard_error": 0.059, "cells": 126, "mean_from_the_stack_with_no_layer": 0.223}, "r2SCAN": {"vacuum_step_hafnia_less_silica_eV": -1.27, "slab_gap_eV": 2.665, "highest_filled_state_shares": {"O": 0.92, "Si": 0.08, "Hf": 0.0, "Ti": 0.0, "In": 0.0}, "lowest_empty_state_shares": {"O": 0.25, "Si": 0.01, "Hf": 0.03, "Ti": 0.65, "In": 0.06}, "threshold_shift_V": 0.216, "largest_force_left_eV_per_angstrom": 0.093, "dopants": {"In": {"effective_coordination_number": 4.04, "oxygen_bond_angstrom": 2.097, "share_of_its_oxygens_on_Si": 0.62, "share_of_its_oxygens_on_Hf": 0.62}, "Ti": {"effective_coordination_number": 4.42, "oxygen_bond_angstrom": 1.873, "share_of_its_oxygens_on_Si": 0.38, "share_of_its_oxygens_on_Hf": 0.56}}, "Si_O_Si_bridges": 38, "oxygens_on_one_Si": 19, "O_O_bonds": 0}, "structure_from_the_learned_potentials": {"cell_angstrom": [10.5, 10.5, 29.0], "elements": "O Si O O O Si Si Si Si O O Si O O Si O O Si O O O Si O O O O O Si Si Si O O O O O Si O Si O Si O O O Si Si O O O Si Si O O Si O Si O O O O O O Si O O Si O O O O O O Si Hf O O Hf O Hf O Hf O O Hf O Hf O O O O O Hf Hf Hf O O Hf O O O Hf O Hf O Hf O O O O Hf Hf Hf Hf O Hf O O O Hf O O O O O Hf O Hf O O O O Hf O O O O Hf O O O O O Hf O O O O O O Ti O O In Ti In O O O O Ti In O Ti O In O O", "tags": "0001011010000111101011011110001101000101110000011001111010000110010101112222112111222211111122212211222211112211122221122121221111122111212222111111111111111111111111", "positions_angstrom": [[9.705, 2.914, 5.335], [5.353, 4.503, 6.746], [2.316, 9.972, 5.86], [6.382, 3.368, 10.442], [0.91, 6.389, 7.676], [0.074, 6.915, 11.008], [8.553, 9.716, 16.526], [0.956, 6.766, 6.076], [6.763, 5.936, 14.442], [6.154, 0.969, 7.942], [7.594, 1.298, 5.773], [10.492, 2.656, 8.486], [0.578, 3.699, 7.39], [7.178, 8.571, 10.354], [5.007, 2.602, 10.886], [1.336, 7.191, 10.032], [5.325, 10.184, 10.161], [9.18, 1.547, 6.112], [5.557, 9.032, 16.382], [6.654, 5.392, 6.367], [1.527, 3.323, 11.622], [5.874, 9.082, 11.191], [1.204, 1.643, 8.863], [0.218, 7.952, 12.211], [7.435, 6.198, 18.735], [5.337, 1.781, 12.214], [0.002, 5.364, 11.497], [7.882, 5.614, 7.372], [3.874, 9.891, 6.396], [2.011, 6.292, 8.861], [9.409, 5.192, 16.44], [6.571, 6.094, 10.152], [5.508, 2.968, 6.229], [8.889, 8.177, 16.972], [10.183, 0.298, 5.762], [0.75, 9.684, 6.325], [4.953, 0.424, 5.694], [7.701, 7.216, 9.682], [9.308, 1.839, 7.71], [2.617, 4.471, 11.276], [1.956, 10.051, 10.471], [4.097, 3.866, 11.291], [0.666, 5.363, 5.253], [6.073, 1.426, 6.376], [3.725, 6.947, 6.559], [9.153, 5.271, 6.528], [5.13, 4.514, 8.367], [2.359, 4.948, 9.72], [10.455, 3.74, 11.418], [10.303, 4.247, 6.069], [4.221, 5.457, 6.101], [9.995, 3.256, 9.916], [1.439, 0.077, 9.15], [9.544, 10.27, 12.825], [6.354, 4.634, 9.465], [3.804, 10.355, 7.961], [9.607, 3.183, 12.679], [2.442, 7.147, 5.623], [4.506, 8.368, 6.322], [0.769, 9.697, 7.959], [0.193, 8.203, 5.86], [0.356, 1.443, 16.453], [7.688, 10.137, 15.184], [7.91, 7.113, 8.023], [4.909, 0.551, 8.91], [2.718, 5.499, 12.56], [7.689, 4.542, 8.593], [4.317, 1.888, 9.606], [3.37, 6.848, 8.155], [4.759, 7.948, 11.362], [9.194, 7.061, 10.211], [0.104, 9.143, 13.295], [0.793, 6.504, 23.308], [0.785, 2.502, 21.74], [0.793, 5.028, 21.924], [4.291, 1.25, 23.32], [2.047, 6.392, 16.584], [4.494, 2.474, 19.505], [2.543, 5.354, 23.74], [9.324, 5.002, 18.473], [7.582, 2.81, 14.43], [4.507, 6.126, 18.207], [6.04, 3.914, 22.214], [6.043, 0.102, 23.747], [0.789, 1.247, 23.32], [7.789, 10.281, 21.926], [2.262, 6.616, 19.472], [2.672, 8.955, 20.246], [6.112, 1.135, 19.472], [4.644, 3.461, 17.668], [9.394, 4.188, 14.59], [2.514, 4.92, 18.278], [7.791, 6.503, 23.311], [4.288, 7.751, 21.733], [0.791, 10.282, 21.919], [2.525, 4.926, 14.913], [2.54, 2.544, 23.695], [7.786, 2.504, 21.735], [0.69, 4.594, 18.53], [8.104, 8.099, 18.99], [6.044, 7.793, 23.688], [7.79, 1.252, 23.319], [4.292, 10.278, 21.931], [2.541, 3.912, 22.219], [10.082, 2.353, 15.35], [6.432, 7.525, 14.26], [7.59, 9.954, 17.877], [1.886, 1.214, 15.863], [6.041, 9.165, 22.216], [9.54, 9.168, 22.204], [5.47, 10.069, 18.167], [3.748, 7.878, 16.25], [9.225, 1.054, 19.756], [4.292, 6.498, 23.315], [2.535, 7.796, 23.686], [9.533, 2.548, 23.696], [7.787, 7.753, 21.726], [0.842, 8.182, 19.678], [3.872, 6.393, 14.861], [9.542, 5.359, 23.738], [4.29, 5.027, 21.925], [2.888, 3.66, 19.895], [9.541, 7.799, 23.675], [4.064, 7.549, 19.669], [4.288, 2.5, 21.735], [2.54, 9.164, 22.21], [3.888, 8.756, 18.13], [9.219, 3.811, 20.126], [9.893, 0.124, 16.504], [0.893, 10.112, 18.966], [6.154, 4.892, 17.814], [9.542, 0.104, 23.736], [6.041, 5.352, 23.739], [9.466, 8.939, 20.164], [6.015, 8.697, 19.687], [7.771, 2.408, 19.648], [2.536, 0.102, 23.739], [8.274, 5.696, 14.013], [7.79, 5.031, 21.923], [0.793, 7.753, 21.722], [6.038, 2.545, 23.689], [9.539, 3.916, 22.219], [7.747, 3.555, 17.966], [0.519, 2.026, 17.948], [6.019, 3.759, 19.996], [5.793, 5.202, 13.348], [3.919, 3.388, 14.757], [0.625, 5.18, 14.444], [2.757, 10.242, 14.768], [2.347, 3.746, 16.557], [9.944, 6.917, 18.856], [8.765, 1.24, 13.867], [3.576, 2.196, 16.338], [5.668, 3.102, 13.712], [3.979, 1.086, 18.017], [6.273, 9.689, 12.672], [4.318, 0.922, 15.268], [10.181, 8.457, 14.691], [0.451, 1.182, 19.576], [0.002, 6.926, 15.94], [1.548, 9.938, 13.497], [6.045, 9.264, 14.454], [2.243, 9.092, 16.026], [4.353, 6.773, 12.864], [4.131, 8.922, 14.317], [6.406, 5.424, 15.948]]}, "structure_after_r2SCAN": {"cell_angstrom": [10.5, 10.5, 29.0], "elements": "O Si O O O Si Si Si Si O O Si O O Si O O Si O O O Si O O O O O Si Si Si O O O O O Si O Si O Si O O O Si Si O O O Si Si O O Si O Si O O O O O O Si O O Si O O O O O O Si Hf O O Hf O Hf O Hf O O Hf O Hf O O O O O Hf Hf Hf O O Hf O O O Hf O Hf O Hf O O O O Hf Hf Hf Hf O Hf O O O Hf O O O O O Hf O Hf O O O O Hf O O O O Hf O O O O O Hf O O O O O O Ti O O In Ti In O O O O Ti In O Ti O In O O", "tags": "0001011010000111101011011110001101000101110000011001111010000110010101112222112111222211111122212211222211112211122221122121221111122111212222111111111111111111111111", "positions_angstrom": [[9.705, 2.914, 5.335], [5.353, 4.503, 6.746], [2.316, 9.972, 5.86], [6.335, 3.363, 10.453], [0.91, 6.389, 7.676], [0.054, 6.876, 10.98], [8.296, 9.691, 16.378], [0.956, 6.766, 6.076], [6.626, 5.9, 14.337], [6.154, 0.969, 7.942], [7.594, 1.298, 5.773], [10.492, 2.656, 8.486], [0.578, 3.699, 7.39], [7.178, 8.558, 10.329], [4.953, 2.593, 10.866], [1.344, 7.169, 10.045], [5.341, 10.187, 10.14], [9.18, 1.547, 6.112], [5.375, 8.988, 16.242], [6.654, 5.392, 6.367], [1.445, 3.262, 11.577], [5.858, 9.057, 11.139], [1.204, 1.643, 8.863], [0.163, 7.919, 12.173], [7.185, 6.142, 18.592], [5.237, 1.749, 12.185], [-0.028, 5.325, 11.447], [7.882, 5.614, 7.372], [3.874, 9.891, 6.396], [2.011, 6.292, 8.861], [9.242, 5.068, 16.301], [6.564, 6.079, 10.151], [5.508, 2.968, 6.229], [8.504, 8.107, 16.726], [10.183, 0.298, 5.762], [0.75, 9.684, 6.325], [4.953, 0.424, 5.694], [7.692, 7.198, 9.67], [9.308, 1.839, 7.71], [2.523, 4.417, 11.215], [2.042, 10.045, 10.426], [4.016, 3.844, 11.265], [0.666, 5.363, 5.253], [6.073, 1.426, 6.376], [3.725, 6.947, 6.559], [9.153, 5.271, 6.528], [5.13, 4.514, 8.367], [2.299, 4.904, 9.664], [10.382, 3.71, 11.371], [10.303, 4.247, 6.069], [4.221, 5.457, 6.101], [9.934, 3.262, 9.869], [1.466, 0.076, 9.136], [9.33, 10.208, 12.647], [6.351, 4.619, 9.464], [3.804, 10.355, 7.961], [9.463, 3.125, 12.559], [2.442, 7.147, 5.623], [4.506, 8.368, 6.322], [0.769, 9.697, 7.959], [0.193, 8.203, 5.86], [0.09, 1.358, 16.316], [7.466, 10.18, 15.048], [7.91, 7.113, 8.023], [4.909, 0.551, 8.91], [2.582, 5.485, 12.462], [7.689, 4.542, 8.593], [4.291, 1.888, 9.573], [3.37, 6.848, 8.155], [4.738, 7.928, 11.283], [9.185, 7.023, 10.179], [-0.076, 9.145, 13.187], [0.504, 6.435, 23.117], [0.495, 2.433, 21.549], [0.503, 4.958, 21.733], [4.002, 1.181, 23.129], [1.816, 6.356, 16.365], [4.213, 2.424, 19.35], [2.253, 5.285, 23.549], [9.08, 4.958, 18.311], [7.386, 2.787, 14.271], [4.267, 6.111, 18.03], [5.751, 3.844, 22.023], [5.754, 0.033, 23.556], [0.5, 1.178, 23.129], [7.5, 10.212, 21.735], [1.995, 6.63, 19.207], [2.394, 8.921, 20.054], [5.838, 1.097, 19.326], [4.341, 3.451, 17.533], [9.193, 4.087, 14.461], [2.258, 4.88, 18.119], [7.502, 6.434, 23.12], [3.998, 7.682, 21.542], [0.502, 10.213, 21.728], [2.3, 4.949, 14.773], [2.25, 2.475, 23.504], [7.497, 2.435, 21.544], [0.447, 4.601, 18.458], [7.833, 8.053, 18.785], [5.754, 7.724, 23.497], [7.501, 1.183, 23.128], [4.003, 10.209, 21.74], [2.252, 3.843, 22.028], [9.821, 2.209, 15.169], [6.254, 7.479, 14.141], [7.35, 9.963, 17.728], [1.639, 1.152, 15.784], [5.751, 9.096, 22.025], [9.251, 9.099, 22.014], [5.23, 10.051, 18.011], [3.554, 7.849, 16.073], [8.95, 0.995, 19.658], [4.002, 6.429, 23.124], [2.245, 7.727, 23.494], [9.244, 2.479, 23.505], [7.497, 7.684, 21.534], [0.568, 8.171, 19.474], [3.722, 6.37, 14.707], [9.253, 5.29, 23.547], [4.001, 4.958, 21.734], [2.603, 3.608, 19.733], [9.252, 7.73, 23.484], [3.793, 7.542, 19.469], [3.998, 2.431, 21.544], [2.25, 9.095, 22.02], [3.649, 8.755, 17.94], [8.949, 3.746, 19.944], [9.689, 0.007, 16.434], [0.646, 10.157, 18.858], [5.901, 4.838, 17.688], [9.253, 0.035, 23.545], [5.752, 5.283, 23.548], [9.186, 8.878, 19.96], [5.747, 8.673, 19.519], [7.504, 2.343, 19.468], [2.247, 0.033, 23.548], [8.157, 5.698, 13.953], [7.501, 4.962, 21.732], [0.504, 7.684, 21.531], [5.749, 2.476, 23.498], [9.25, 3.846, 22.028], [7.485, 3.497, 17.793], [0.154, 2.041, 17.782], [5.746, 3.715, 19.813], [5.698, 5.145, 13.222], [3.692, 3.417, 14.686], [0.41, 5.087, 14.259], [2.568, 10.243, 14.62], [2.038, 3.711, 16.405], [9.689, 6.922, 18.565], [8.486, 1.18, 13.642], [3.289, 2.199, 16.226], [5.434, 3.08, 13.698], [3.72, 1.06, 17.864], [6.24, 9.693, 12.601], [4.078, 0.956, 15.134], [9.981, 8.466, 14.58], [0.159, 1.226, 19.433], [-0.294, 6.864, 15.761], [1.32, 10.011, 13.374], [5.865, 9.226, 14.339], [2.048, 9.051, 15.83], [4.276, 6.686, 12.715], [3.967, 8.945, 14.172], [6.233, 5.356, 15.819]]}, "run_times": ["melt and quench of 2 cells with the learned potential PET-MAD, 64 runs (166 atoms): 2,006 to 6,057 s each on 4 vCPUs (AMD EPYC, Intel Xeon).", "r²SCAN relaxation, 127 runs (166 atoms): 87 to 971 s each on 16 vCPUs (AMD EPYC, Intel Xeon).", "HSE06 single point, 4 runs (166 atoms): 554 to 1,938 s each on 16 vCPUs (AMD EPYC, Intel Xeon)."]}